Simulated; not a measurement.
{"formula": "Al2CS", "space_group": "I-42d", "property": "Bader charges", "method": {"name": "r²SCAN, with Bader's analysis of the density", "program": "our DFT code", "known_error": "In our tests on over 100 crystals, our DFT code's and VASP's mean charges of an element differed by 0.01 e in the median, and by about 0.3 e at most, in perchlorates, where our DFT code's match a calculation with all the electrons."}, "notes": ["A Bader charge is not an oxidation state: in a salt it's usually smaller, and in an alloy it also counts how the atoms share the space.", "Our own script averages the atoms' charges, and gives any maximum of the density on a bond between two like atoms of a non-metal or metalloid to those atoms.", "The remaining notes are on the crystal's structure and ground state.", "The gap in r²SCAN is typically 20 to 30% too narrow, by our tests."], "values": {"mean_charges_e": {"Al": 2.33, "C": -2.97, "S": -1.7}, "mean_basin_volumes_Å3": {"Al": 5.0, "C": 23.4, "S": 27.4}}, "structure": {"cell": {"a": 5.015, "c": 9.681}, "sites": [["Al", "8d", 0.1762, 0.25, 0.125], ["C", "4a", 0, 0, 0], ["S", "4b", 0, 0, 0.5]], "relaxed_in": "r²SCAN", "starting_structure": "a calculated one from the Open Quantum Materials Database"}, "ground_state": {"method": "r²SCAN", "program": "our DFT code", "energy_above_hull_meV_per_atom": 0, "magnetic_order": "none"}, "run_times": {"this_property": ["Our DFT code, r²SCAN single point with Bader charges (8 atoms, 400 k-points): 11 s on 4 vCPUs (Intel Xeon)."]}}